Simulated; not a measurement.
{"material": "amorphous Hf₅₁Al₂₅La₂₄ oxide", "family": "amorphous high-κ oxides", "design": {"base": "Hf", "second": "La", "second_percent": 24, "third": "Al", "third_percent": 25, "fourth": null, "fourth_percent": 0, "nitrogen": 0}, "nominal_atomic_percent": {"Al": 9.07, "Hf": 18.51, "La": 8.71, "O": 63.7}, "method": "One cell of this glass, which learned potentials quenched from the melt and DFT then relaxed. One cell's values scatter about the glass's. Springs kept the hot anions from pairing. So fast a quench leaves more disorder than a real glass has, and the composition may really crystallise or unmix. VASP then calculated the cells in r²SCAN+rVV10 at one k-point, without spin. A cell counts as relaxed if no force is over 0.15 eV/Å. A learned potential proposes how the ions follow a strain or a field, and directions in which it slides are pinned. That can leave one cell's modulus a fifth too high. The moduli are Voigt's averages, an upper bound. Neighbours are counted within 1.32 times the cation's usual distance to its three nearest anions, and their means are over the cations. The mean bond length averages each kind of bond's median. The formation energy is from the elements' crystals and molecules, whose runs had their own cutoff and k-meshes, with no correction. The electrons' responses are plain r²SCAN's. The spectrum is of independent electrons on a finer mesh, with the empty bands raised by HSE06's shift. Tauc's line is fitted where α is 30,000 to 200,000 per cm, and no gap is given where it ends well below the cells' lowest transitions. The index is at 633 nm, from ε∞ in a finite field, with that spectrum's dispersion.", "check_against_measurements": {"summary": "Against measurements on dense films and bulk glasses of oxides and oxynitrides, this method's mean error, and its root-mean-square error in a change, were: density 1% low and 5% (45 cases); Young's modulus 18% low and 21% (29 cases); index 1% high and 3% (34 cases); dielectric constant κ 3% low and 37% (76 cases); Tauc gap 13% low and 23% (31 cases, and 1 with no value). Over amorphous materials of all sorts, they were 1% high and 2% for 50 bond lengths, and 1% high and 13% for 53 coordination numbers. No formation energy or thermal conductivity was compared.", "properties": {"density": {"bar": "met", "least_change_taken_as_resolved": "12%"}, "Young's modulus": {"bar": "missed, with an error in a change of 21% (23% among films), against a bar of 11% and 64% for predicting no change", "least_change_taken_as_resolved": "26%"}, "refractive index": {"bar": "missed, with an error in a change of 4.1% among films, against a bar of 3.5% and 19% for predicting no change", "least_change_taken_as_resolved": "7%"}, "dielectric constant κ": {"bar": "missed, with an error in a change of 37% (45% among films), against a bar of 15% and 90% for predicting no change", "least_change_taken_as_resolved": "57%"}, "Tauc gap": {"bar": "missed, with an error in a change of 23%, against a bar of 9% and 39% for predicting no change", "least_change_taken_as_resolved": "26%"}, "mean bond length": {"bar": "missed, with an error in a change of 2.7% among films, against a bar of 2% and 22% for predicting no change", "least_change_taken_as_resolved": "4%"}, "mean coordination number": {"bar": "missed, with an error in a change of 13% (15% among films), against a bar of 10% and 69% for predicting no change", "least_change_taken_as_resolved": "17%"}}}, "atoms_in_the_cell": {"Al": 9, "Hf": 19, "La": 9, "O": 65}, "density_g_per_cm3": 7.527, "youngs_modulus_gpa": 115.367, "mean_coordination": 6.135, "mean_bond_length_angstrom": 2.167, "formation_energy_ev_per_atom": -3.635, "static_dielectric_constant": 19.942, "refractive_index": 2.02, "tauc_gap_ev": 5.582, "bulk_modulus_gpa": 106.928, "shear_modulus_gpa": 43.694, "electronic_dielectric_constant": 3.972, "hse06_gap_between_levels_at_gamma_ev": 5.477, "failures": [], "structure_from_the_learned_potential": {"cubic_cell_side_angstrom": 10.969, "positions_angstrom": {"Al": [[0.24, 6.416, 3.497], [7.6, 8.798, 6.472], [9.882, 8.729, 4.384], [7.473, 6.563, 4.559], [1.923, 8.361, 0.278], [1.324, 3.745, 2.809], [3.796, 0.239, 5.415], [8.068, 0.186, 3.441], [3.338, 7.577, 8.717]], "Hf": [[10.817, 1.136, 4.527], [10.194, 3.792, 8.988], [3.933, 3.027, 1.261], [1.15, 9.356, 6.976], [1.965, 0.368, 1.473], [6.791, 3.926, 10.969], [3.877, 3.536, 5.086], [2.284, 9.129, 3.874], [1.886, 5.333, 0.005], [1.517, 2.083, 7.193], [5.713, 9.302, 3.537], [4.0, 0.107, 8.786], [10.752, 7.589, 9.178], [9.571, 3.955, 5.392], [8.299, 9.591, 9.134], [4.801, 7.339, 6.134], [3.869, 3.955, 8.79], [9.766, 2.592, 1.12], [0.164, 0.202, 9.604]], "La": [[1.634, 5.73, 6.321], [6.722, 1.513, 7.209], [9.397, 6.052, 0.863], [6.863, 2.974, 3.469], [9.69, 9.795, 1.332], [3.991, 6.161, 2.893], [5.995, 0.052, 0.631], [5.49, 7.467, 10.937], [7.386, 5.745, 8.133]], "O": [[2.359, 2.224, 2.293], [10.461, 9.596, 8.457], [0.044, 4.099, 10.91], [10.868, 1.859, 8.566], [6.8, 9.274, 10.321], [4.077, 9.14, 9.455], [4.646, 3.66, 3.175], [8.636, 3.027, 10.195], [9.177, 0.047, 10.286], [0.461, 0.385, 6.269], [10.104, 7.749, 2.905], [8.514, 7.996, 5.15], [6.499, 0.462, 4.065], [4.179, 5.663, 5.248], [7.597, 9.717, 2.47], [6.392, 7.167, 3.335], [3.654, 0.86, 0.425], [8.088, 4.913, 4.347], [5.045, 6.926, 8.241], [5.764, 2.907, 5.627], [2.915, 1.763, 5.537], [0.305, 2.843, 5.628], [10.63, 5.653, 5.001], [3.117, 7.011, 0.508], [2.838, 5.766, 9.144], [1.832, 7.103, 3.642], [7.843, 10.39, 7.269], [2.636, 9.957, 5.755], [4.758, 0.219, 6.918], [10.811, 2.663, 2.911], [4.031, 10.609, 3.755], [8.899, 3.943, 7.257], [0.892, 9.896, 0.112], [1.043, 10.936, 3.28], [0.496, 8.831, 5.076], [9.787, 5.798, 9.207], [9.309, 8.285, 10.527], [0.891, 4.027, 7.913], [8.257, 3.985, 1.571], [8.152, 7.93, 7.937], [5.796, 0.782, 9.318], [5.152, 9.031, 1.631], [2.948, 3.564, 10.515], [0.13, 5.153, 2.328], [0.296, 7.449, 7.281], [8.867, 2.058, 4.765], [3.226, 2.035, 8.468], [8.625, 1.157, 2.027], [7.331, 5.859, 10.59], [2.135, 4.291, 4.28], [9.513, 10.453, 4.149], [4.078, 8.128, 4.26], [0.565, 6.981, 0.159], [1.748, 8.195, 9.354], [1.862, 10.898, 8.371], [0.305, 1.258, 0.513], [5.119, 4.834, 0.752], [5.885, 3.832, 9.035], [2.403, 9.267, 1.827], [6.646, 6.418, 6.105], [5.932, 2.386, 1.117], [6.039, 8.946, 5.674], [2.916, 7.771, 6.985], [3.196, 4.003, 6.934], [2.553, 4.637, 1.736]]}}, "structure_relaxed_by_dft": {"cubic_cell_side_angstrom": 10.933, "positions_angstrom": {"Al": [[0.239, 6.375, 3.488], [7.584, 8.811, 6.457], [9.856, 8.687, 4.387], [7.451, 6.541, 4.535], [1.916, 8.324, 0.268], [1.311, 3.715, 2.797], [3.801, 0.237, 5.414], [8.057, 0.211, 3.46], [3.314, 7.54, 8.696]], "Hf": [[10.804, 1.109, 4.524], [10.132, 3.767, 8.934], [3.912, 3.008, 1.241], [1.166, 9.317, 6.982], [1.993, 0.34, 1.473], [6.768, 3.904, 10.912], [3.86, 3.518, 5.063], [2.276, 9.093, 3.88], [1.853, 5.291, 10.922], [1.531, 2.084, 7.183], [5.702, 9.286, 3.527], [4.009, 0.126, 8.793], [10.694, 7.567, 9.154], [9.533, 3.912, 5.349], [8.28, 9.608, 9.111], [4.781, 7.314, 6.111], [3.864, 3.978, 8.75], [9.741, 2.569, 1.091], [0.187, 0.214, 9.584]], "La": [[1.629, 5.718, 6.299], [6.722, 1.592, 7.245], [9.354, 6.037, 0.872], [6.836, 2.966, 3.431], [9.677, 9.77, 1.357], [3.962, 6.132, 2.878], [6.034, 0.07, 0.667], [5.484, 7.461, 10.891], [7.368, 5.734, 8.103]], "O": [[2.353, 2.201, 2.294], [10.425, 9.578, 8.443], [0.021, 4.076, 10.865], [10.828, 1.856, 8.539], [6.789, 9.263, 10.304], [4.073, 9.098, 9.413], [4.626, 3.662, 3.15], [8.583, 2.985, 10.131], [9.157, 0.083, 10.279], [0.469, 0.374, 6.269], [10.07, 7.708, 2.902], [8.477, 7.97, 5.144], [6.44, 0.47, 3.974], [4.143, 5.635, 5.244], [7.603, 9.67, 2.504], [6.366, 7.135, 3.307], [3.66, 0.853, 0.398], [8.061, 4.892, 4.303], [5.012, 6.847, 8.232], [5.738, 2.899, 5.605], [2.894, 1.746, 5.516], [0.294, 2.824, 5.618], [10.578, 5.619, 4.985], [3.105, 6.972, 0.472], [2.774, 5.751, 9.08], [1.827, 7.068, 3.639], [7.833, 10.404, 7.242], [2.641, 9.924, 5.752], [4.753, 0.243, 6.919], [10.767, 2.637, 2.899], [3.995, 10.575, 3.74], [8.829, 3.894, 7.219], [0.908, 9.865, 0.127], [1.034, 10.873, 3.266], [0.503, 8.788, 5.078], [9.724, 5.775, 9.176], [9.271, 8.279, 10.51], [0.876, 4.026, 7.894], [8.234, 3.966, 1.537], [8.111, 7.938, 7.922], [5.818, 0.8, 9.316], [5.138, 9.032, 1.627], [2.934, 3.554, 10.462], [0.122, 5.115, 2.317], [0.274, 7.423, 7.257], [8.82, 2.014, 4.716], [3.243, 2.047, 8.454], [8.581, 1.148, 2.007], [7.3, 5.838, 10.554], [2.118, 4.275, 4.261], [9.496, 10.411, 4.15], [4.075, 8.097, 4.256], [0.559, 6.96, 0.145], [1.729, 8.196, 9.3], [1.88, 10.886, 8.36], [0.341, 1.258, 0.514], [5.079, 4.812, 0.701], [5.887, 3.803, 8.963], [2.404, 9.203, 1.827], [6.614, 6.385, 6.072], [5.915, 2.395, 1.118], [6.022, 8.928, 5.666], [2.905, 7.751, 6.964], [3.163, 3.966, 6.908], [2.525, 4.602, 1.716]]}}, "run_times": ["melt and quench on the learned potential PET-MAD-S 1.6 (with VASP's single points, to correct its pressure), 6 runs (99 to 102 atoms): 6,056 to 7,085 s each on 4 vCPUs (AMD EPYC).", "r²SCAN+rVV10 relaxation in VASP, 6 runs (99 to 102 atoms): 308 to 1,067 s each on 16 vCPUs (AMD EPYC, Intel Xeon).", "r²SCAN response to a field in VASP, 4 runs (99 to 102 atoms): 1,040 to 2,103 s each on 16 vCPUs (AMD EPYC, Intel Xeon).", "r²SCAN+rVV10 force constants in VASP, 4 runs (99 to 102 atoms): 855 to 1,553 s each on 16 vCPUs (AMD EPYC, Intel Xeon).", "r²SCAN+rVV10 elastic constants in VASP, 6 runs (99 to 102 atoms): 1,196 to 1,756 s each on 16 vCPUs (AMD EPYC, Intel Xeon).", "HSE06 levels in VASP, 4 runs (99 to 102 atoms): 230 to 420 s each on 16 vCPUs (AMD EPYC, Intel Xeon).", "r²SCAN optical spectrum in VASP, 4 runs (99 to 102 atoms): 749 to 1,238 s each on 16 vCPUs (AMD EPYC, Intel Xeon)."]}